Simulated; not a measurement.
{"formula": "BiIrSe", "space_group": "P2_13", "property": "point defect", "of": {"defect": "As on Se's site"}, "method": {"name": "r²SCAN supercell at one k-point, searched from several starting structures in PBEsol, corrected for its size, and set against HSE06's band edges", "program": "VASP 6.6.1, with our DFT code for the band edges and the permittivity, and pydefect 0.10.1 for the correction", "known_error": "Twenty-four acceptors' levels were 0.26 eV from measured ones on average, and mostly too deep; formation energies were 0.5 eV off for Schottky and Frenkel pairs, nearly all in halides, and a like calculation of neutral oxygen vacancies was 0.8 eV off."}, "notes": ["Charges from +1 to −1 were calculated, in a supercell of 48 atoms whose images lie 11.0 Å apart. There, at one mean-value k-point, away from Γ, VASP relaxed six defect structures with PBEsol, and then, with r²SCAN, the best at each charge that the defect held. A relaxation stops, often at its first step in the second functional, once it is predicted to gain under 4 meV more in the first or 8 meV in the second, and that gain is counted. One that runs out of steps may have up to 50 meV left. The size correction (after Kumagai and Oba) uses a static permittivity of 27.", "This method can miss carriers that trap themselves on low-spin Co in its oxides, so it may miss one on Ir here, and a shallow level may in truth be deep.", "Only the nearest neighbours are listed, so longer bonds may be left out.", "The remaining notes are on the crystal's structure and ground state.", "Without spin–orbit coupling, the gap in r²SCAN of a compound of Pb, Bi or Po can be far wider than the real one, as it is in PbTe and Bi₂Te₃.", "With spin–orbit coupling a gap in r²SCAN is usually too narrow, so it needn't be nearer the real one than the gap without."], "structure": {"cell": {"a": 6.345}, "sites": [["Bi", "4a", 0.3703, 0.3703, 0.3703], ["Ir", "4a", 0.0132, 0.0132, 0.0132], ["Se", "4a", 0.6208, 0.6208, 0.6208]], "relaxed_in": "r²SCAN", "starting_structure": "a calculated one from the Materials Project"}, "values": {"host_band_gap_eV": 1.18, "stable_charges": [0, -1], "transition_levels": [{"charges": "0/-1", "above_valence_band_eV": 0.01, "below_conduction_band_eV": 1.17, "kind": "shallow acceptor"}], "formation_energy_with_fermi_level_at_valence_band_top_eV": {"0": 1.12, "-1": 1.13}, "formation_energy_with_fermi_level_in_mid_gap_eV": 0.54, "growth_for_these_energies": {"favours_the_defect": "most", "chemical_potentials_from_elements_at_0_K_eV": {"As": -0.97, "Se": -0.87}, "in_equilibrium_with": ["solid IrBi₂ from the Materials Project", "solid IrAsSe from OQMD"]}}, "ground_state": {"method": "r²SCAN", "program": "our DFT code", "energy_above_hull_meV_per_atom": 0, "magnetic_order": "none"}, "notes_on_the_results": {"notes": ["Aligned by the mean electrostatic potential, HSE06's valence-band top lies 0.25 eV below r²SCAN's, and its conduction-band bottom 0.14 eV above r²SCAN's, whose gap is 0.78 eV with the supercell's settings. These values leave out spin–orbit coupling, which narrows the ground state's gap by 0.16 eV. Unless it is said below, a deep level stays put while those edges move, so its depth changes by that edge's shift.", "The level (0/−1) is shallow: no deeper state of its hole was found by a search that began in PBEsol, and a hydrogen-like model with a calculated band mass of 0.4 free-electron masses binds it by under 0.01 eV.", "At a charge of −1, it has 3 Ir at 2.54 Å and 1 Bi at 2.72 Å, where Se had 3 Ir at 2.57 Å and 1 Bi at 2.75 Å.", "These further numbers aren't settled. A state at a charge of 0 isn't counted, since some of the charge is in a band. If it is counted, then by r²SCAN's own states, at 0 and −1, (0/−1) lies 0.01 eV inside the valence band. A carrier in a wide orbital is counted from its band edge there, and moves with it from r²SCAN to HSE06. The energy of so spread a hole depends on the cell. At its one k-point, the perfect crystal's highest filled level lies 0.26 eV below the valence-band top.", "With the Fermi level less than 0.05 eV below the conduction-band bottom its energy is below zero, so it would form until it had pushed the Fermi level back."]}, "run_times": {"this_property": ["Our DFT code, HSE06 single point with band energies (12 atoms, 54 k-points, bands at 4 k-points): 85 s on 16 vCPUs (AMD EPYC).", "Our DFT code, HSE06 single point (12 atoms, 54 k-points): 32 s on 16 vCPUs (AMD EPYC).", "Our DFT code, r²SCAN single point with band energies (12 atoms, 5×5×5 k-mesh, bands at 4 k-points): 17 s on 4 vCPUs (AMD EPYC).", "Our DFT code, r²SCAN DFPT Γ-point phonons, permittivity and Born charges with their ground state (12 atoms, 5×5×5 k-mesh, further k-points of its own for the field's response): 78 s on 16 vCPUs (AMD EPYC).", "pydefect, finite-size charge corrections, 5 runs: 3 s each on 4 vCPUs (Intel Xeon), summing to 15 s.", "Its runs, timed or not, include those on the perfect crystal, and any on an element, but not those behind its hull of competing phases."]}}